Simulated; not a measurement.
{"formula": "Pd8Si2As", "space_group": "C2/m", "property": "optical response and colour of a metal", "method": {"name": "r²SCAN", "program": "dft", "known_error": "In our tests on 21 metals, its reflectance near 633 nm missed the measured one by 4 percentage points in the median, but by 19 to 28 in copper, TiN and AuAl₂, and in an earlier test by 38 in VN."}, "notes": ["The spectrum is that of independent particles, without local fields or spin–orbit coupling. The free electrons' damping isn't calculated, but taken as 0.1 eV. The transitions between bands are smeared by 0.1 eV, and their lifetimes, which would smooth peaks and dips, are left out.", "A reflectance is a flat surface's at normal incidence, and the colour is that of its mirror reflection in daylight. They and ε are means over polarisations. The film is free-standing and has that mean ε, and the sunlight is AM1.5G. The sphere is far smaller than the wavelength, and a value for a range is a mean over photon energy.", "The lowest plasmon is taken as the first energy at which ε₁ rises through zero with an ε₂ under 2, or under 5 if that zero is sharp. The strongest peak of energy loss can lie far higher. Over 8 eV ε₁ often grazes zero, so the plasmon can be many eV wide, and another zero could have counted. Its energy hasn't been tested against measurement."], "structure": {"cell": {"a": 14.698, "b": 3.986, "c": 5.813, "beta": 107.91}, "sites": [["Pd", "4i", 0.0928, 0, 0.4615], ["Pd", "4i", 0.1718, 0, 0.9681], ["Pd", "4i", 0.2947, 0, 0.6819], ["Pd", "4i", 0.4671, 0, 0.2223], ["Si", "4i", 0.318, 0, 0.3025], ["As", "2a", 0, 0, 0]], "relaxed_in": "r²SCAN", "starting_structure": "a calculated one from the Alexandria database"}, "values": {"unscreened_plasma_energy_of_free_electrons_eV": 4.76, "least_unscreened_plasma_energy_over_polarisations_eV": 3.79, "polarisation_of_plasmon_and_onset": "in the direction in which the crystal conducts best", "lowest_plasmon_eV": 17.42, "interband_onset_eV": null, "reflectance_percent": {"450 nm": 49, "550 nm": 54, "633 nm": 53, "650 nm": 54}, "permittivity_at_633_nm": {"ε1": -0.88, "ε2": 18}, "interband_ε2": {"0.5 eV": 51, "0.75 eV": 30, "1 eV": 26, "1.25 eV": 22, "1.5 eV": 20, "2 eV": 18, "3 eV": 12, "5 eV": 6.4}, "plasmonic_quality_−ε1/ε2_at_633_nm": 0.05, "colour_CIELAB": {"L*": 78, "a*": -2, "b*": 4, "C*": 4}, "sunlight_absorbed_by_an_opaque_piece_percent": 41, "daylight_through_a_10_nm_film_percent": 25, "width_of_hyperbolic_range_eV": 0.0, "absorption_of_a_small_sphere_in_water_um2_per_um3": {"400 to 700 nm": 18, "700 to 1350 nm": 6.3}, "mean_interband_ε2_from_800_to_2500_nm": 27}, "ground_state": {"method": "r²SCAN", "program": "dft", "energy_above_hull_meV_per_atom": 7, "magnetic_order": "none"}, "notes_on_the_results": {"notes": ["The free electrons' plasma energy is 4.76 eV (5.4 along b, 4.9 nearly perpendicular to the ab plane and 3.8 at 6° from a). The plasmon is given for light polarised in the direction in which the crystal conducts best. That polarisation's ε₁ first rises through zero at 1.63 eV, but with an ε₂ of 16 that is too damped to count as a plasmon. The lowest zero that is sharp, or has little loss, is the plasmon at 17.42 eV.", "For light polarised in the direction in which the crystal conducts best, the ε₂ of the transitions between bands is already over 1 at 0.3 eV, the lowest energy that is looked at, so no onset is given. A clear window, in which it stays under 1 just above the plasmon, is looked for only where the plasmon lies under 5 eV.", "At 633 nm, by axis, ε is −3.8 + 19i at 36° from c, −0.21 + 19i at 18° from a and 1.3 + 17i along b. Depending on the polarisation, the reflectance runs from 50 to 57%, a contrast of 8 points by the unrounded values.", "The absorption of a small sphere of it in water has no strong, clear peak between 0.5 and 5 eV, but rises to 67 μm² per μm³ by 5 eV. The sphere's plasmon needs ε₁ near −3.5 and a small ε₂.", "From 5.32 eV to 6.36 eV, ε₁ is negative for one polarisation and positive for another, and that is the widest of several such stretches. But to count as hyperbolic it has to be larger in size than ε₂ in both, and no such range is 0.05 eV wide. Within that stretch it comes nearest at 5.85 eV, where ε is −0.25 + 5.7i along b and 0.22 + 5.0i along c."]}, "run_times": {"this_property": ["r²SCAN single point with independent-particle optics (11 atoms, 405 k-points, 175 bands, k·p interpolation between the k-points): 73 s on 16 vCPUs (AMD EPYC)."]}}